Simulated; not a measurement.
{"series": "Core levels after adsorption of H on bare silicides and aluminides", "what_changes": "the compound", "about": "These values are gathered from the members' own records, and the series may have further members that aren't given here. A pair of members is compared in the methods that have both. The methods disagree on it if two put it in opposite orders, each by more than any stated margin, and it's otherwise too close to tell if one is within that margin. Signs are counted likewise. A percentage is null where the mean size is within the margin. Agreement between methods doesn't show that they're right.", "quantities": [{"quantity": "shift from the substrate's own line, of a surface atom that the species has changed, in eV", "methods_and_checks": ["Plane-wave PAW DFT in VASP 6.6.1, as the difference of total energies with and without a core hole, corrected on a surface for the hole's periodic images. Each functional takes the same structure, which r²SCAN+rVV10 in our DFT code relaxed, mostly from a learned potential's proposal. Each element's binding energies are tied to one measured line, so the functionals' agreement on their size shows little, and it's their changes between members that test them. The runs have a frozen core, and on our test molecules r²SCAN's 2p shifts of Al, Si, P and S were on average 6 to 7% larger than all-electron PySCF's, by up to 0.6 eV, and some metals' were off by as large a share or more. A small shift whose initial- and final-state parts nearly cancel can be off by a larger one. A member with unlike atoms of an element gives the sort that its note names. Unless the quantity names an element, that atom can be of another element from one member to the next, as the one that binds comes first. Outside metals each face has its own zero, its vacuum level, so a change of binding energy between faces includes that of their potentials, and spectra wouldn't show it as it stands. Members can differ in their site and coverage, and their own records have the known errors."], "members": [{"member": "bare C54-TiSi₂(001)", "note": "2p3/2 of surface Ti bonded to H and 8 Si; its sort is unchecked against measurements", "r²SCAN": 0.51, "RPBE": 0.47, "PBEsol": 0.46}, {"member": "bare CoSi₂(111), ending in a Si–Co–Si trilayer", "note": "2p3/2 of surface Co bonded to H and 7 Si; its sort is unchecked against measurements", "r²SCAN": -0.13, "RPBE": -0.14, "PBEsol": -0.13}, {"member": "bare NiSi(010), in the setting Pnma, whose b is the shortest axis", "note": "2p3/2 of surface Si bonded to H, 4 Ni and Si; its sort is unchecked against measurements", "r²SCAN": -0.41, "RPBE": -0.43, "PBEsol": -0.41}, {"member": "bare NiAl(110)", "note": "2p3/2 of surface Ni bonded to H, 6 Al and 4 Ni; its sort is unchecked against measurements", "r²SCAN": -0.15, "RPBE": -0.15, "PBEsol": -0.15}, {"member": "bare RuAl(110)", "note": "3d5/2 of surface Ru bonded to H, 6 Al and 4 Ru; its sort is unchecked against measurements", "r²SCAN": -0.04, "RPBE": -0.05, "PBEsol": -0.05}], "agreement": {"margin": 0.1, "all methods": {"on_each_member's_sign": {"agree": 4, "disagree": 0, "too_close_to_tell": 1}, "on_each_pair's_order": {"agree": 7, "disagree": 0, "too_close_to_tell": 3}}, "RPBE against r²SCAN": {"on_each_member's_sign": {"agree": 4, "disagree": 0, "too_close_to_tell": 1}, "on_each_pair's_order": {"agree": 7, "disagree": 0, "too_close_to_tell": 3}, "mean_difference": -0.016, "mean_absolute_difference_as_percent_of_the_mean_size": 6.5, "mean_absolute_difference_in_changes_between_members_as_percent_of_their_mean_size": 4.6}, "PBEsol against r²SCAN": {"on_each_member's_sign": {"agree": 4, "disagree": 0, "too_close_to_tell": 1}, "on_each_pair's_order": {"agree": 7, "disagree": 0, "too_close_to_tell": 3}, "mean_difference": -0.012, "mean_absolute_difference_as_percent_of_the_mean_size": 4.8, "mean_absolute_difference_in_changes_between_members_as_percent_of_their_mean_size": 5.6}}}]}